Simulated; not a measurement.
{"formula": "Ti3Cu", "space_group": "P4/mmm", "property": "optical response and colour of a metal", "method": {"name": "r²SCAN", "program": "dft", "known_error": "In our tests on 21 metals, its reflectance near 633 nm missed the measured one by 4 percentage points in the median, but by 19 to 28 in copper, TiN and AuAl₂, and in an earlier test by 38 in VN."}, "notes": ["The spectrum is that of independent particles, without local fields or spin–orbit coupling. The free electrons' damping isn't calculated, but taken as 0.1 eV. The transitions between bands are smeared by 0.1 eV, and their lifetimes, which would smooth peaks and dips, are left out.", "A reflectance is a flat surface's at normal incidence, and the colour is that of its mirror reflection in daylight. They and ε are means over polarisations. The film is free-standing and has that mean ε, and the sunlight is AM1.5G. The sphere is far smaller than the wavelength, and a value for a range is a mean over photon energy. The dip is the lowest clear local minimum from 390 to 750 nm, and its place is only rough.", "r²SCAN puts the filled d bands of Cu too high, so any transitions from them begin too low, in a true metal by some tenths of an eV.", "The lowest plasmon is taken as the first energy at which ε₁ rises through zero with an ε₂ under 2, or under 5 if that zero is sharp. The strongest peak of energy loss can lie far higher. Over 8 eV ε₁ often grazes zero, so the plasmon can be many eV wide, and another zero could have counted. Its energy hasn't been tested against measurement."], "structure": {"cell": {"a": 2.885, "c": 7.535}, "sites": [["Ti", "1a", 0, 0, 0], ["Ti", "2h", 0.5, 0.5, 0.267], ["Cu", "1b", 0, 0, 0.5]], "relaxed_in": "r²SCAN", "starting_structure": "a calculated one from the Alexandria database"}, "values": {"unscreened_plasma_energy_of_free_electrons_eV": 3.04, "least_unscreened_plasma_energy_over_polarisations_eV": 2.77, "polarisation_of_plasmon_and_onset": "across c", "lowest_plasmon_eV": 16.48, "interband_onset_eV": null, "reflectance_percent": {"450 nm": 55, "550 nm": 53, "633 nm": 65, "650 nm": 67}, "permittivity_at_633_nm": {"ε1": -10, "ε2": 19}, "dip_in_reflectance": {"wavelength_nm": 520, "reflectance_percent": 50}, "interband_ε2": {"0.5 eV": 74, "0.75 eV": 51, "1 eV": 53, "1.25 eV": 42, "1.5 eV": 37, "2 eV": 17, "3 eV": 14, "5 eV": 6.8}, "plasmonic_quality_−ε1/ε2_at_633_nm": 0.56, "colour_CIELAB": {"L*": 79, "a*": 8, "b*": 2, "C*": 8}, "sunlight_absorbed_by_an_opaque_piece_percent": 38, "daylight_through_a_10_nm_film_percent": 28, "width_of_hyperbolic_range_eV": 0.0, "absorption_of_a_small_sphere_in_water_um2_per_um3": {"400 to 700 nm": 16, "700 to 1350 nm": 3.6}, "mean_interband_ε2_from_800_to_2500_nm": 49}, "ground_state": {"method": "r²SCAN", "program": "dft", "energy_above_hull_meV_per_atom": 37, "magnetic_order": "none"}, "notes_on_the_results": {"notes": ["The free electrons' plasma energy is 3.04 eV (3.2 across c and 2.8 along c). The plasmon is given for light polarised across c, where the crystal conducts best. That polarisation's ε₁ first rises through zero at 0.74 eV, but with an ε₂ of 55 that is too damped to count as a plasmon. The lowest zero that is sharp, or has little loss, is the plasmon at 16.48 eV.", "Up to 8 eV, the mean ε₂ of the transitions between bands has local peaks of 15 at 3.9 eV and 6.7 at 6.4 eV. For light polarised across c, the ε₂ of the transitions between bands is already over 1 at 0.3 eV, the lowest energy that is looked at, so no onset is given. A clear window, in which it stays under 1 just above the plasmon, is looked for only where the plasmon lies under 5 eV.", "The absorption of a small sphere of it in water has no strong, clear peak between 0.5 and 5 eV, but rises to 74 μm² per μm³ by 5 eV. The sphere's plasmon needs ε₁ near −3.5 and a small ε₂.", "From 3.07 eV to 3.59 eV, ε₁ is negative for one polarisation and positive for another, and that is the widest of several such stretches. But to count as hyperbolic it has to be larger in size than ε₂ in both, and no such range is 0.05 eV wide. Within that stretch it comes nearest at 3.45 eV, where ε is −1.4 + 13i across c and 1.1 + 11i along c."]}, "run_times": {"this_property": ["r²SCAN single point with independent-particle optics (4 atoms, 968 k-points, 484-point k-mesh for the optics, 64 bands, k·p interpolation between the k-points): 43 s on 4 vCPUs (Intel Xeon)."]}}